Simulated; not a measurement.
{"formula": "HoCoGe2", "space_group": "Cmcm", "property": "electric field gradients and quadrupole couplings", "method": {"name": "r²SCAN", "program": "our DFT code", "known_error": "In our tests on 74 crystals, 83 quadrupole couplings of various elements lay typically 10% from the measured ones, and within 25% four times in five, though small ones can be far off."}, "notes": ["The gradients are for atoms at rest. Vzz is the tensor's principal value of largest size. A coupling is the size of eQVzz/h, for the isotope's tabulated quadrupole moment Q (Stone, IAEA, INDC(NDS)-0833, 2021). A site's number counts its element's sites in the structure's order.", "In our tests on five metals of lanthanides with 4f in the core, each relaxed in both codes, our DFT code's and VASP's gradients at atoms other than the lanthanide and Pt differed by up to a quarter, and small ones and their asymmetries by more.", "Any hyperfine field from the 4f moments of Ho is left out.", "The remaining notes are on the crystal's structure and ground state.", "A real form can lie above another if it is made at high pressure or temperature. DFT can also misrank two forms, as r²SCAN puts rutile above anatase, and hcp Co above bcc.", "Ho is calculated as trivalent, with its 4f electrons held in the core, so their moment and levels are left out. Its PAW file is pslibrary's, regenerated with an added f projector that was set by agreement with VASP.", "r²SCAN puts the magnetic metals Cr, Fe and Co too low in energy beside many of their compounds, so one that has been made can seem unstable, most of all where that element is among its competing phases."], "caution": "Some of these results are doubtful; see the notes after them.", "structure": {"cell": {"a": 4.094, "b": 16.414, "c": 4.108}, "sites": [["Ho", "4c", 0, 0.1102, 0.25], ["Co", "4c", 0, 0.3195, 0.25], ["Ge", "4c", 0, 0.4555, 0.25], ["Ge", "4c", 0, 0.7493, 0.25]], "relaxed_in": "r²SCAN", "starting_structure": "a calculated one from the Materials Project"}, "values": {"sites": {"Ho": {"Vzz_1e21_V_per_m2": null}, "Co": {"Vzz_1e21_V_per_m2": 0.39, "asymmetry": 0.76, "Vzz_axis": "along a", "isotope": "59Co", "quadrupole_coupling_size_MHz": 3.92, "highest_NQR_line_MHz": 0.787}, "Ge1": {"Vzz_1e21_V_per_m2": 8.57, "asymmetry": 0.47, "isotope": "73Ge", "quadrupole_coupling_size_MHz": 40.6, "highest_NQR_line_MHz": 6.64}, "Ge2": {"Vzz_1e21_V_per_m2": -5.37, "asymmetry": 0.12, "isotope": "73Ge", "quadrupole_coupling_size_MHz": 25.4, "highest_NQR_line_MHz": 4.23}}}, "ground_state": {"method": "r²SCAN", "program": "our DFT code", "energy_above_hull_meV_per_atom": 15, "magnetic_order_without_4f_moments": "none"}, "notes_on_the_results": {"notes": ["In 10²¹ V/m², Vzz comes out as +5.96 (asymmetry 0.19) at Ho. That isn't given as a value, since the 4f electrons are frozen as a round shell, which leaves out their own gradient.", "At Co, a coarser mesh of k-points changes the gradient by 15%.", "By Löwdin's projections, Co's d orbitals hold 8.06 electrons, and dxy + dx²−y² − (dxz + dyz)/2 − dz² is +0.01, with z along the axis of Vzz. These counts move charge from anions to cations, so they compare only between sites with like neighbours, and to about 0.03 electron. A positive imbalance makes Vzz more positive, but uneven p orbitals, which aren't counted, often outweigh it.", "At Ge1 and Ge2, a coarser mesh of k-points may change the gradient by up to a quarter, or by 0.04 × 10²¹ V/m² where it is small.", "The remaining notes are on the crystal's structure and ground state.", "Another structure of this formula, one built by analogy with a form of HoIrGe₂, in space group Immm, lies 6 meV per atom below the crystal."]}, "run_times": {"this_property": ["Our DFT code, r²SCAN single point with electric field gradients, 2 runs (8 atoms): 21 s (1,440 k-points) and 29 s (2,940 k-points) on 16 vCPUs (AMD EPYC).", "Our DFT code, r²SCAN single point (8 atoms, 630 k-points): 39 s on 4 vCPUs (AMD EPYC).", "Together these used 16 vCPU-minutes."]}}